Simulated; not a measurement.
{"formula": "BaCa5", "space_group": "Cmmm", "property": "Bader charges", "method": {"name": "r²SCAN, with Bader's analysis of the density", "program": "our DFT code", "known_error": "In our tests on over 100 crystals, our DFT code's and VASP's mean charges of an element differed by 0.01 e in the median, and by about 0.3 e at most, in perchlorates, where our DFT code's match a calculation with all the electrons."}, "notes": ["Sites are numbered by element in the order of the structure's list, and are given only where an element's atoms differ by 0.05 e or more.", "A Bader charge is not an oxidation state: in a salt it's usually smaller, and in an alloy it also counts how the atoms share the space.", "Our own script averages the atoms' charges, and gives any maximum of the density on a bond between two like atoms of a non-metal or metalloid to those atoms.", "Electrons between the atoms, as in an electride, count as an atom's unless the density has a maximum there."], "structure": {"cell": {"a": 5.711, "b": 16.974, "c": 5.778}, "sites": [["Ba", "2a", 0, 0, 0], ["Ca", "2c", 0.5, 0, 0.5], ["Ca", "4i", 0, 0.3275, 0], ["Ca", "4j", 0, 0.1712, 0.5]], "relaxed_in": "r²SCAN", "starting_structure": "a calculated one from the Alexandria database"}, "values": {"mean_charges_e": {"Ba": 0.61, "Ca": -0.12}, "charges_of_unlike_sites_e": {"Ca1": -0.07, "Ca2": 0.1, "Ca3": -0.37}, "mean_basin_volumes_Å3": {"Ba": 43.0, "Ca": 47.4}}, "ground_state": {"method": "r²SCAN", "program": "our DFT code", "energy_above_hull_meV_per_atom": 32, "magnetic_order": "none"}, "notes_on_the_results": {"notes": ["The remaining notes are on the crystal's structure and ground state.", "The crystal lies 32 meV per atom above another structure of this formula, one from Alexandria in space group P-62m."]}, "run_times": {"this_property": ["Our DFT code, r²SCAN single point with Bader charges (6 atoms, 288 k-points): 34 s on 4 vCPUs (Intel Xeon)."]}}